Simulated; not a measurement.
{"formula": "Sr5ZrTi4O15", "space_group": "R-3m", "property": "effective masses", "method": {"name": "r²SCAN without spin–orbit coupling or phonons, as the bare bands' conductivity masses, averaged over each edge's carriers at 300 K", "program": "The DFT code and BoltzTraP2 26.3.1", "known_error": "In our tests against HSE06 with spin–orbit coupling, r²SCAN's mean masses were 8% off for the electrons of 12 semiconductors and 13% off for the holes of nine, which were mostly too light."}, "notes": ["A carrier's mass is the harmonic mean over directions.", "The distance to the next band is the least at one k-point, among the states within 0.1 eV of the edge.", "The calculated cell is nearly 5 copies of a smaller one. That folds the bands, so the next band can be the same one, brought from another wavevector.", "The remaining notes are on the crystal's structure and ground state.", "The gap in r²SCAN is typically 20 to 30% too narrow, by our tests."], "caution": "The crystal's structure or ground state is in some doubt; see the notes after the results.", "values": {"electron_mass_mₑ": 0.79, "electron_masses_by_direction_mₑ": {"in the ab plane": 0.78, "along c": 0.81}, "electron_density_of_states_mass_mₑ": 1.9, "effective_density_of_conduction_states_at_300_K_per_cm3": 6.5e+19, "distance_to_the_next_conduction_band_eV": 0.0, "hole_mass_mₑ": 2.1, "hole_masses_by_direction_mₑ": {"in the ab plane": 2.0, "along c": 2.3}, "hole_density_of_states_mass_mₑ": 4.3, "effective_density_of_valence_states_at_300_K_per_cm3": 2.3e+20, "distance_to_the_next_valence_band_eV": 0.01}, "structure": {"cell": {"a": 5.588, "c": 34.314}, "sites": [["Sr", "3a", 0, 0, 0], ["Sr", "6c", 0, 0, 0.2027], ["Sr", "6c", 0, 0, 0.3979], ["Zr", "3b", 0, 0, 0.5], ["Ti", "6c", 0, 0, 0.0983], ["Ti", "6c", 0, 0, 0.3004], ["O", "9e", 0.5, 0, 0], ["O", "18h", 0.1617, 0.8383, 0.1312], ["O", "18h", 0.1658, 0.8342, 0.7321]], "relaxed_in": "r²SCAN", "starting_structure": "a calculated one from the Materials Project"}, "ground_state": {"method": "r²SCAN", "program": "dft", "energy_above_hull_meV_per_atom": 15, "magnetic_order": "none"}, "notes_on_the_results": {"notes": ["The remaining notes are on the crystal's structure and ground state.", "Only estimates put some other structures of this formula higher, so one may still be lower. They rest partly on a stored DFT result in the DFT code's r²SCAN+rVV10, shifted by a fit to the scale of the DFT code's r²SCAN, and partly on a structure that a learned potential relaxed, and DFT didn't."]}, "run_times": {"this_property": ["r²SCAN single point with band energies, 6 runs (25 atoms, 32 k-points): from 6 s (bands at 50 k-points) to 55 s (bands at 320 k-points) on 16 vCPUs (AMD EPYC), summing to 2.4 min.", "BoltzTraP2, band interpolation and Boltzmann transport (25 atoms, 12 bands, 506 irreducible k-points): 20 s on 4 vCPUs (Intel Xeon).", "Together these used 39 vCPU-minutes."]}}